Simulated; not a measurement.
{"formula": "Fe4Co3", "space_group": "R-3m", "property": "optical response and colour of a metal", "method": {"name": "r²SCAN", "program": "dft", "known_error": "In our tests on 21 metals, its reflectance near 633 nm missed the measured one by 4 percentage points in the median, but by 19 to 28 in copper, TiN and AuAl₂, and in an earlier test by 38 in VN."}, "notes": ["The spectrum is that of independent particles, without local fields or spin–orbit coupling. The free electrons' damping isn't calculated, but taken as 0.1 eV. The transitions between bands are smeared by 0.1 eV, and their lifetimes, which would smooth peaks and dips, are left out.", "A reflectance is a flat surface's at normal incidence, and the colour is that of its mirror reflection in daylight. They and ε are means over polarisations. The film is free-standing and has that mean ε, and the sunlight is AM1.5G. The sphere is far smaller than the wavelength, and a value for a range is a mean over photon energy. The dip is the lowest clear local minimum from 390 to 750 nm, and its place is only rough.", "These are the figures of the magnetic order that is given, and can change much with that order. The plasma energy and colour can be far off if the moments are false.", "The lowest plasmon is taken as the first energy at which ε₁ rises through zero with an ε₂ under 2, or under 5 if that zero is sharp. The strongest peak of energy loss can lie far higher.", "The remaining notes are on the crystal's structure and ground state.", "r²SCAN puts the magnetic metals Cr, Fe and Co too low in energy beside many of their compounds, so one that has been made can seem unstable, most of all where that element is among its competing phases.", "r²SCAN can give a metal moments that are too large, or that the real one lacks, and can choose the wrong order."], "caution": "The crystal's structure or ground state is in some doubt; see the notes after the results.", "structure": {"cell": {"a": 4.012, "c": 17.155}, "sites": [["Fe", "6c", 0, 0, 0.143], ["Fe", "6c", 0, 0, 0.4275], ["Co", "3a", 0, 0, 0], ["Co", "6c", 0, 0, 0.286]], "relaxed_in": "r²SCAN", "starting_structure": "a calculated one from the Alexandria database"}, "values": {"unscreened_plasma_energy_of_free_electrons_eV": 6.78, "least_unscreened_plasma_energy_over_polarisations_eV": 6.62, "polarisation_of_plasmon_and_onset": "none, as they are those of the mean ε", "lowest_plasmon_eV": 7.0, "interband_onset_eV": null, "reflectance_percent": {"450 nm": 52, "550 nm": 56, "633 nm": 59, "650 nm": 60}, "permittivity_at_633_nm": {"ε1": -5.4, "ε2": 19}, "dip_in_reflectance": {"wavelength_nm": 480, "reflectance_percent": 51}, "interband_ε2": {"0.5 eV": 29, "0.75 eV": 29, "1 eV": 28, "1.25 eV": 25, "1.5 eV": 21, "2 eV": 18, "3 eV": 16, "5 eV": 5.6}, "plasmonic_quality_−ε1/ε2_at_633_nm": 0.28, "colour_CIELAB": {"L*": 80, "a*": 1, "b*": 4, "C*": 5}, "sunlight_absorbed_by_an_opaque_piece_percent": 35, "daylight_through_a_10_nm_film_percent": 25, "width_of_hyperbolic_range_eV": 0.0, "absorption_of_a_small_sphere_in_water_um2_per_um3": {"400 to 700 nm": 15, "700 to 1350 nm": 5.0}, "mean_interband_ε2_from_800_to_2500_nm": 26}, "ground_state": {"method": "r²SCAN", "program": "dft", "energy_above_hull_meV_per_atom": 89, "magnetic_order": "ferromagnetic"}, "notes_on_the_results": {"notes": ["The free electrons' plasma energy is 6.78 eV (6.9 across c and 6.6 along c). With the transitions between bands, the lowest plasmon lies at 7.00 eV, where the mean ε₁ rises through zero and ε₂, with the free electrons' part, is 2.6. With such a loss a zero counts only if its width is under a fifth of its energy, and this one's width is 1.16 eV. By axis, the lowest plasmons are: 7.01 eV across c and 6.99 eV (a zero at 2.60 eV is too damped) along c.", "Up to 8 eV, the mean ε₂ of the transitions between bands has a local peak of 6.6 at 7.6 eV. It is already over 1 at 0.3 eV, the lowest energy that is looked at, so no onset is given. A clear window, in which it stays under 1 just above the plasmon, is looked for only where the plasmon lies under 5 eV.", "At 633 nm, depending on the polarisation, it reflects 58% across c and 61% along c, a contrast of 3 points.", "The absorption of a small sphere of it in water has no strong, clear peak between 0.5 and 5 eV, but rises to 86 μm² per μm³ by 5 eV. The sphere's plasmon needs ε₁ near −3.5 and a small ε₂.", "From 2.61 eV to 2.99 eV, ε₁ is negative for one polarisation and positive for another. But to count as hyperbolic it has to be larger in size than ε₂ in both, and no such range is 0.05 eV wide. Within that stretch it comes nearest at 2.76 eV, where ε is −2.3 + 16i across c and 1.4 + 16i along c.", "The remaining notes are on the crystal's structure and ground state.", "Another structure of this formula, one from Alexandria in space group I4/mmm, lies 83 meV per atom below the crystal."]}, "run_times": {"this_property": ["r²SCAN single point with independent-particle optics (7 atoms, 1,323 k-points, 62 empty bands, spin-polarised): 46 min on 16 vCPUs (AMD EPYC)."]}}